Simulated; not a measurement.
{"formula": "Cs3ZnF5", "space_group": "I4/mcm", "property": "Bader charges", "method": {"name": "r²SCAN, with Bader's analysis of the density", "program": "our DFT code", "known_error": "In our tests on over 100 crystals, our DFT code's and VASP's mean charges of an element differed by 0.01 e in the median, and by about 0.3 e at most, in perchlorates, where our DFT code's match a calculation with all the electrons."}, "notes": ["Sites are numbered by element in the order of the structure's list, and are given only where an element's atoms differ by 0.05 e or more.", "A Bader charge is not an oxidation state: in a salt it's usually smaller, and in an alloy it also counts how the atoms share the space.", "Our own script averages the atoms' charges, and gives any maximum of the density on a bond between two like atoms of a non-metal or metalloid to those atoms.", "The remaining notes are on the crystal's structure and ground state.", "The gap of a halide in r²SCAN is typically 25 to 35% too narrow, by our tests."], "values": {"mean_charges_e": {"Cs": 0.91, "Zn": 1.42, "F": -0.83}, "charges_of_unlike_sites_e": {"F1": -0.89, "F2": -0.82}, "mean_basin_volumes_Å3": {"Cs": 34.2, "Zn": 11.2, "F": 17.2}}, "structure": {"cell": {"a": 7.97, "c": 12.597}, "sites": [["Cs", "4a", 0, 0, 0.25], ["Cs", "8h", 0.1761, 0.6761, 0], ["Zn", "4b", 0, 0.5, 0.25], ["F", "4c", 0, 0, 0], ["F", "16l", 0.1344, 0.6344, 0.3404]], "relaxed_in": "r²SCAN", "starting_structure": "a calculated one from the Alexandria database"}, "ground_state": {"method": "r²SCAN", "program": "our DFT code", "energy_above_hull_meV_per_atom": 16, "magnetic_order": "none"}, "run_times": {"this_property": ["Our DFT code, r²SCAN single point with Bader charges (18 atoms, 5×5×5 k-mesh): 28 s on 4 vCPUs (Intel Xeon)."]}}